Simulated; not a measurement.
{"formula": "KHg2VBr8", "space_group": "P-1", "property": "effective masses", "method": {"name": "r²SCAN+rVV10 without spin–orbit coupling or phonons, as the bare bands' conductivity masses, averaged over each edge's carriers at 300 K", "program": "The DFT code and BoltzTraP2 26.3.1"}, "notes": ["A carrier's mass is the harmonic mean over directions.", "The distance to the next band is the least at one k-point, among the states within 0.1 eV of the edge.", "The moments are held in their order, which a real crystal may have lost at 300 K. Another order, even of nearly the same energy, can halve or double a heavy mass.", "Values are capped at 50 mₑ. A heavier mass is only rough, and the interpolation's noise can make it far too light.", "The remaining notes are on the crystal's structure and ground state.", "Without a U, the gap in r²SCAN+rVV10 of a compound with moments on an open d shell can be several times too narrow.", "r²SCAN+rVV10 can choose the wrong magnetic order, or give one to a crystal that really has none."], "caution": "Some of these results are doubtful; see the notes after them.", "values": {"electron_mass_mₑ": "over 50", "electron_masses_by_direction_mₑ": {"at 15° from b": "over 50", "at 20° from the normal to the bc plane": "over 50", "at 19° from the normal to the ab plane": "over 50"}, "electron_density_of_states_mass_mₑ": 16, "effective_density_of_conduction_states_at_300_K_per_cm3": 1.6e+21, "distance_to_the_next_conduction_band_of_its_spin_eV": 0.7, "hole_mass_mₑ": 7.1, "hole_masses_by_direction_mₑ": {"at 20° from [101]": 4.4, "at 11° from the normal to the ac plane": 6.9, "at 9° from [10−1]": 19}, "hole_density_of_states_mass_mₑ": 4.9, "effective_density_of_valence_states_at_300_K_per_cm3": 2.7e+20, "distance_to_the_next_valence_band_of_its_spin_eV": 0.13}, "structure": {"cell": {"a": 6.664, "b": 6.867, "c": 8.898, "alpha": 113.29, "beta": 90.31, "gamma": 99.55}, "sites": [["K", "1a", 0, 0, 0], ["Hg", "2i", 0.4933, 0.2344, 0.7812], ["V", "1b", 0, 0, 0.5], ["Br", "2i", 0.0771, 0.719, 0.224], ["Br", "2i", 0.1545, 0.81, 0.6436], ["Br", "2i", 0.3484, 0.2401, 0.5155], ["Br", "2i", 0.4674, 0.275, 0.0777]], "relaxed_in": "r²SCAN+rVV10", "starting_structure": "a calculated one from the Alexandria database"}, "ground_state": {"method": "r²SCAN+rVV10", "program": "dft", "energy_above_hull_meV_per_atom": 37, "magnetic_order": "antiferromagnetic"}, "notes_on_the_results": {"notes": ["Electrons: 140 mₑ at 15° from b, 290 at 20° from the normal to the bc plane and 620 at 19° from the normal to the ab plane, with a harmonic mean of 240. Their density-of-states mass, with all bands and valleys, is 15.7 mₑ. At the edge's own wavevector, the next band of its spin lies 0.98 eV higher. Among the states within 0.1 eV of the edge, that vertical distance falls to about 0.70 eV.", "The gap of these bands, 0.89 eV, is well under HSE06's, 2.49, but HSE06 can overstate the gaps of such compounds, so either may be the nearer.", "The magnetic cell is twice as large as the crystal's primitive cell. That folds the bands, so the next band can be the same one, brought from another wavevector.", "The remaining notes are on the crystal's structure and ground state.", "The crystal's relaxation moved far from the starting structure."], "on_the_method": {"known_error": "We have no test on magnets or on bands as narrow as its electrons' and holes', whose masses depend strongly on the functional, and whose real carriers often hop as small polarons."}}, "run_times": {"this_property": ["r²SCAN+rVV10 single point with band energies, 4 runs (24 atoms, 60 k-points, spin-polarised): from 1.7 min (bands at 43 k-points) to 4.3 min (bands at 320 k-points) on 16 vCPUs (Intel Xeon), summing to 13 min.", "BoltzTraP2, band interpolation and Boltzmann transport (24 atoms, 6 bands, 161 irreducible k-points): 2 s on 4 vCPUs (Intel Xeon).", "Together these used 3.5 vCPU-hours."]}}